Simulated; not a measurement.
{"formula": "PdPtCuAl", "space_group": "F-43m", "property": "orbital make-up of the electronic states", "method": {"name": "r²SCAN, with Löwdin's projections of the states", "program": "our DFT code", "known_error": "In our tests on 61 crystals, our DFT code and VASP agreed within 0.05 eV on a centre and 1 point on a share nine times in ten, but another choice of orbitals often changes a share by 10 to 60% of itself, and typically moves a centre by 0.1 eV, or by 0.3 for an early metal's d and 0.7 for a metal's p."}, "notes": ["Our DFT code projects the states on free atoms' orbitals, made orthogonal by Löwdin's method, and our own script averages over energy, so counts and shares are approximate.", "A shell's centre is the mean energy of the middle 80% of its filled states, over all its element's atoms, and its marks are the means around their 10% and 90% points. Its count includes its share of the bonds, so a formally empty shell has one too.", "Energies are from the Fermi level, and states are counted down to −12 eV, or −17 for Al 3p. A shell may have gaps between its marks, so its centre is a mean and needn't be a level. Weight in a distant band can pull a mark far out, and the centre too.", "Densities of states are of both spins, and are converged to about 5%, except beside narrow peaks and in dips. Those at the Fermi level are averaged over about 0.1 eV, so beside a steep edge they take in its tail.", "The rest of the states lies in shells that aren't named, such as most elements' outer s, or in no orbital, as between the atoms. Most metals' empty p shells aren't projected on, so their neighbours' counts and shares take in part of that weight.", "These states are calculated without spin–orbit coupling, which would split Pt 5d."], "values": {"filled_shells": {"Pd 4d": {"electrons_per_atom": 9.4, "centre_eV": -3.63, "lower_mark_eV": -5.8, "upper_mark_eV": -1.6}, "Pt 5d": {"electrons_per_atom": 9.1, "centre_eV": -3.91, "lower_mark_eV": -5.9, "upper_mark_eV": -1.6}, "Cu 3d": {"electrons_per_atom": 9.8, "centre_eV": -2.67, "lower_mark_eV": -4.7, "upper_mark_eV": -1.5}, "Al 3p": {"electrons_per_atom": 2.3, "centre_eV": -4.47, "lower_mark_eV": -7.3, "upper_mark_eV": -0.9}}, "states_at_the_fermi_level_per_eV_per_atom": 0.37, "mean_states_per_eV_per_atom_in_ranges_from_the_fermi_level": {"−1.5 to 0 eV": 0.49, "−0.3 to 0 eV": 0.37, "0 to 0.3 eV": 0.37, "0 to 1.5 eV": 0.31}, "shares_at_the_fermi_level_percent": {"Al 3p": 26, "Pt 5d": 22, "Pd 4d": 21, "Cu 3d": 7, "the rest": 23}, "states_at_the_fermi_level_per_eV_per_atom_of_its_element": {"Pd 4d": 0.31, "Pt 5d": 0.32, "Cu 3d": 0.11, "Al 3p": 0.39}}, "structure": {"cell": {"a": 6.023}, "sites": [["Pd", "4a", 0, 0, 0], ["Pt", "4b", 0.5, 0.5, 0.5], ["Cu", "4c", 0.25, 0.25, 0.25], ["Al", "4d", 0.75, 0.75, 0.75]], "relaxed_in": "r²SCAN", "starting_structure": "a calculated one from the Alexandria database"}, "ground_state": {"method": "r²SCAN", "program": "our DFT code", "energy_above_hull_meV_per_atom": 6, "magnetic_order": "none"}, "notes_on_the_results": {"notes": ["Within 1.5 eV of the Fermi level the density of states, per eV and atom and averaged over about 0.1 eV, is highest (1.82) at the lower end of that range. Within 1.5 eV of the Fermi level it is lowest (0.19) at −0.70 eV."]}, "run_times": {"this_property": ["Our DFT code, r²SCAN single point with density of states (4 atoms, 10×10×10 k-mesh, 19×19×19 k-mesh for the density of states): 17 s on 4 vCPUs (AMD EPYC)."]}}